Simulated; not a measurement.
{"formula": "AgAuBr2", "space_group": "C2/m", "property": "one free layer's structure and bands, and the energy to peel it off the crystal", "method": {"name": "r²SCAN+rVV10, with HSE06 for the gap that is marked so", "program": "dft", "known_error": "In our tests its exfoliation energies lay within the wide scatter of measurements for three crystals and 35% under the one measurement for a fourth, the gaps of 11 monolayers were on average a fifth narrower than tunnelling spectra give on a substrate (which itself narrows them), and the ionisation energies of three dichalcogenides were within 0.15 eV of the usual values on a substrate, so that with the narrow gaps their affinities came out 0.4 to 0.6 eV too large, while wide-gap BN's ionisation energy was 1.5 eV too small. Those tests were all without HSE06."}, "notes": ["X lies along the layer's a, and Y along its b.", "The layer's other figures leave out spin–orbit coupling.", "The shortest contact between the crystal's layers is Br–Br.", "The layer was relaxed with about 14 Å of vacuum between its images, keeping its symmetry, and wasn't tested for distortions or unstable vibrations. Its cell is converged to about 0.3% by its stress, with any steps made between relaxations in fixed cells.", "The space group and the ground state are the bulk crystal's, as are the sizes of the errors in the later notes, though their warnings about the method hold for the layer too.", "The remaining notes are on the crystal's structure and ground state.", "r²SCAN+rVV10 puts Cu's and Ag's filled d levels too high, so such a compound's gap is typically 1 to 2 eV too narrow, and can close.", "With spin–orbit coupling a gap in r²SCAN+rVV10 is usually too narrow, so it needn't be nearer the real one than the gap without."], "caution": "Some of these results are doubtful; see the notes after them.", "structure": {"free_layer": {"layer_group_in_its_standard_setting": "p2/m11", "cell": {"a": 3.87, "b": 4.391, "gamma": 90.0}, "columns": ["element", "x", "y", "height_Å"], "atoms": [["Ag", 0.0, 0.0, 0.0], ["Au", 0.5, 0.5, 0.0], ["Br", 0.5, 0.8159, -1.988], ["Br", 0.5, 0.1841, 1.988]], "relaxed_in": "r²SCAN+rVV10"}, "bulk_crystal": {"cell": {"a": 12.477, "b": 3.875, "c": 4.48, "beta": 94.15}, "sites": [["Ag", "2a", 0, 0, 0], ["Au", "2d", 0, 0.5, 0.5], ["Br", "4i", 0.3434, 0, 0.7906]], "relaxed_in": "r²SCAN+rVV10", "starting_structure": "a calculated one from the Alexandria database"}}, "values": {"exfoliation_energy_meV_per_Å2": 15.3, "exfoliation_energy_meV_per_atom": 67, "layer_band_gap_eV": 2.32, "layer_gap_is_direct": null, "layer_least_direct_gap_eV": 2.35, "layer_least_direct_gap_at": "S", "layer_band_gap_hse06_eV": 2.93, "layer_band_gap_with_spin_orbit_eV": 2.21, "layer_ionisation_energy_eV": 6.32, "layer_electron_affinity_eV": 4.0, "layer_magnetic_order": "none", "layer_thickness_between_outermost_nuclei_Å": 3.98, "layer_strain_when_freed_percent": {"least": -2.0, "greatest": -0.1}, "layer_spacing_in_the_crystal_Å": 6.22, "shortest_contact_between_layers_Å": 3.65}, "ground_state": {"method": "r²SCAN+rVV10", "program": "dft", "energy_above_hull_meV_per_atom": 60, "magnetic_order": "none"}, "notes_on_the_results": {"notes": ["The layer's gap comes out indirect, with its valence top at S and its conduction bottom at X, but by under 0.1 eV, too little for the method to settle.", "In HSE06, by the DFT code, at the same positions and without spin–orbit coupling, the layer's gap is 2.93 eV, direct or nearly so. The crystal's gap in HSE06 is 2.76 eV.", "In the DFT code's r²SCAN+rVV10, the layer's gap is 2.21 eV with spin–orbit coupling and 2.32 eV without."]}, "run_times": {"this_property": ["r²SCAN+rVV10 single point, 6 runs (4 atoms): from 8 s (24 k-points, cell with vacuum) to 11 s (36 k-points, cell with vacuum) on 4 vCPUs (Intel Xeon), summing to 58 s.", "r²SCAN+rVV10 relaxation in a fixed cell, 4 runs (4 atoms, 30 k-points, cell with vacuum): from 14 s (4 steps) to 16 s (5 steps) on 4 vCPUs (Intel Xeon), summing to 60 s.", "r²SCAN+rVV10 single point with band energies, 6 runs (4 atoms): from 10 s (30 k-points, bands at 10 k-points) to 19 s (36 k-points, bands at 50 k-points, cell with vacuum) on 4 vCPUs (Intel Xeon), summing to 90 s.", "HSE06 single point with band energies, 2 runs (4 atoms): 17 s (30 k-points, bands at 6 k-points) and 17 s (100 k-points, bands at 5 k-points) on 16 vCPUs (Intel Xeon).", "r²SCAN+rVV10+SOC single point with band energies, 2 runs (4 atoms, 24 k-points, cell with vacuum): 6 s (with a search for the band edges over many further k-points) and 10 s (bands at 12 k-points) on 16 vCPUs (Intel Xeon).", "Together these used 27 vCPU-minutes."]}}